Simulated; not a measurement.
{"formula": "Sr2CuAu3Sb4", "space_group": "P-4m2", "property": "relaxed structure and formation energy", "method": {"name": "r²SCAN+rVV10", "program": "dft"}, "notes": ["A learned potential took the relaxation's first steps, and DFT finished it. No distortion of lower symmetry was looked for, except any that an order of spins or orbitals brings, so the crystal may be unstable against one.", "The values with spin–orbit coupling rest on a further run, with no atom moved. All the others leave it out.", "The hull is built from a list of measured and predicted phases of these elements, in the same method. Most of those were relaxed by a learned potential and then loosely by DFT, which in a few left the potential's cell as it was.", "In our tests the cohesive energies of 22 transition metals missed by 0.4 eV per atom on average, and a compound carries its elements' errors in proportion.", "The states at the Fermi level are averaged over about 0.1 eV.", "A label such as Au1 counts that element's sites, in the structure's order.", "The formation energy is relative to fcc Sr (ferromagnetic in r²SCAN+rVV10, unlike the real metal; the moments lower that metal by about 8 meV per Sr atom), fcc Cu, fcc Au and rhombohedral Sb.", "Our list of phases has no other structure of this formula, so none was compared."], "values": {"formation_energy_eV_per_atom": -0.54, "energy_above_hull_meV_per_atom": 78, "cohesive_energy_eV_per_atom": 3.6, "band_gap_eV": 0.0, "states_at_fermi_level_per_eV_per_atom": 0.29, "unenhanced_sommerfeld_coefficient_mJ_per_K2_per_mol_of_atoms": 0.68, "density_g_per_cm3": 8.85, "volume_Å3_per_atom": 24.71, "magnetic_order": "none", "formation_energy_with_spin_orbit_eV_per_atom": -0.544, "band_gap_with_spin_orbit_eV": 0.0, "states_at_fermi_level_with_spin_orbit_per_eV_per_atom": 0.29, "dimensions_of_bonding": 3, "is_polar": false, "nearest_neighbours_Å": {"Au–Sb": 2.64, "Cu–Sb": 2.73, "Sr–Sb": 3.51}, "neighbours": {"Sr": "8 Sb (4 at 3.51 and 4 at 3.82 Å), 6 Au at 3.56 Å and 2 Cu at 3.56 Å [1 more Sb at 4.15 Å]", "Cu": "4 Sb at 2.73 Å, 4 Au at 3.28 Å and 4 Sr at 3.56 Å", "Au1": "4 Sb at 2.73 Å, 4 Cu at 3.28 Å and 4 Sr at 3.56 Å", "Au2": "5 Sb (1 at 2.64 and 4 at 2.85 Å) and 4 Sr at 3.56 Å", "Sb1 and Sb2": "4 Au at 2.85 Å, 4 Sb at 3.28 Å and 4 Sr at 3.82 Å [distorted cuboctahedron]", "Sb3": "3 Au (1 at 2.64 and 2 at 2.73 Å), 2 Cu at 2.73 Å and 4 Sr at 3.51 Å [1 more Sr at 4.15 Å]"}, "lowest_mixture_of_other_formulas": [{"formula": "SrAuSb", "space_group": "P6_3/mmc", "share_of_atoms": 0.6, "formation_energy_eV_per_atom": -1.002}, {"formula": "AuSb2", "space_group": "Pa-3", "share_of_atoms": 0.3, "formation_energy_eV_per_atom": -0.055, "structure_is_from": "the Materials Project"}, {"formula": "Cu", "share_of_atoms": 0.1}], "energy_above_that_mixture_meV_per_atom": 78}, "structure": {"cell": {"a": 4.637, "c": 11.489}, "sites": [["Sr", "2g", 0, 0.5, 0.2354], ["Cu", "1a", 0, 0, 0], ["Au", "1b", 0.5, 0.5, 0], ["Au", "2g", 0, 0.5, 0.6448], ["Sb", "1c", 0.5, 0.5, 0.5], ["Sb", "1d", 0, 0, 0.5], ["Sb", "2g", 0, 0.5, 0.8747]], "relaxed_in": "r²SCAN+rVV10", "before_relaxation": {"source": "a calculated one from the Alexandria database", "space_group": "P-4m2", "cell": {"a": 4.697, "c": 11.704}, "sites": [["Sr", "2g", 0, 0.5, 0.2333], ["Cu", "1a", 0, 0, 0], ["Au", "1b", 0.5, 0.5, 0], ["Au", "2g", 0, 0.5, 0.6459], ["Sb", "1c", 0.5, 0.5, 0.5], ["Sb", "1d", 0, 0, 0.5], ["Sb", "2g", 0, 0.5, 0.8752]]}}, "notes_on_the_results": {"notes": ["No lower state came from starting with parallel spins.", "Its electrons could fill whole bands, but these overlap the next by at least 1.17 eV."], "on_the_method": {"known_error": "On compounds with a large volume per atom in our tests, it missed measured formation enthalpies by 0.06 eV per atom and volumes by 1.7% on average. Its competing phases and elements may have used any of our builds. Put on one zero, their energies agreed within 0.13 meV per atom in nine of ten, but about one magnetic run in fifty ended in another state."}}, "run_times": {"relaxation_and_ground_state": ["The learned potential PET-MAD, first guess at the structure, which DFT may not use (10 atoms): 10 s on 4 vCPUs (AMD EPYC).", "r²SCAN+rVV10 single point, 5 runs (10 atoms): from 11 s (128 k-points, light settings) to 27 s (384 k-points) on 4 vCPUs, summing to 98 s.", "r²SCAN+rVV10 relaxation, 2 runs (10 atoms, 5 steps): 12 s (144 k-points) and 20 s (384 k-points) on 16 vCPUs (AMD EPYC).", "r²SCAN+rVV10 single point with band energies (10 atoms, 196 k-points, bands at 101 k-points): 14 s on 16 vCPUs (AMD EPYC).", "r²SCAN+rVV10 single point with density of states (10 atoms, 147 k-points, 1,176-point k-mesh for the density of states): 28 s on 16 vCPUs (Intel Xeon).", "r²SCAN+rVV10+SOC single point with density of states (10 atoms, 147 k-points, 1,176-point k-mesh for the density of states): 49 s on 16 vCPUs (AMD EPYC).", "Together these used 40 vCPU-minutes."]}}